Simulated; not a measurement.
{"fragment": "CCCHCHCC", "formula": "C6H2", "face": "IrAl(110)", "about": "Part of a network of reactions for the thermal atomic layer deposition of IrAl on itself. The slab was cut from the crystal at rev-vdW-DF2's lattice (a = 3.006 Å), and is 6.5 Å thick, with its lowest 50% of atoms held and Al and Ir outermost. In rev-vdW-DF2 it had the lowest surface energy, by only 1 to 3%, of 8 endings of 5 low-index faces that aren't polar, each in its smallest cell, at chemical potentials midway between those of the film's equilibria with its two neighbouring solids. In rev-vdW-DF2's tests of this slab with Cl, CO and an adatom, a finer k-mesh than the energies' moved an energy of adsorption by up to 0.04 eV (2.2%), a wider cell (where the site was the same) by 0.02 eV (1.0%), and more held layers by 0.08 eV (4.1%), where the percentages are of those energies' mean size.", "method": "Plane-wave PAW DFT. rev-vdW-DF2 made the structures and vibrations, from starts that learned potentials proposed, and r²SCAN+rVV10, optB88-vdW and RPBE are single points on those structures. optB88-vdW is close kin to rev-vdW-DF2, so their agreement shows little, and RPBE has no dispersion, so it binds large fragments too weakly. A star marks what is adsorbed. Each fragment is alone in its cell on a clean face, where a film that grows is crowded and rough. Energies are electronic, with no zero-point energy unless they say so. The slab is Al32Ir32, with its lowest 32 atoms held, in a cell of 1.02 nm² by 25 Å, with a dipole correction. Its k-mesh is 2×2 shifted for structures and 3×3 for energies, which are extrapolated from a Gaussian smearing of 0.2 eV. Each energy had a search for lower electronic states. rev-vdW-DF2's also tested for a magnet, and the other methods have spin only where it found one. Free molecules and solids were relaxed in rev-vdW-DF2 too, in cells and meshes of their own, and each method has one cutoff for them and the slab. Atoms count as bonded within 1.22 times the sum of their covalent radii plus 0.1 Å, and hollows of different stacking aren't told apart. Wavenumbers are with the slab held still, so by the reduced mass the stretch of a bond to one of its atoms is too low, by up to about half where that atom is much the lighter.", "search": "The learned potential PET-MAD relaxed 112 starts, which were made by docking it at random sites. It then tried 96 changes to the lowest. Another learned potential relaxed 144 more starts. DFT relaxed 5 of the proposed structures.", "known_errors": ["Against 9 binding energies of H, O and small molecules on Ru, Rh and Ir, derived from measurements, the mean absolute error was 0.33 eV (29% of the mean size) in rev-vdW-DF2, 0.49 (43%) in r²SCAN+rVV10, 0.33 (29%) in optB88-vdW and 0.29 (25%) in RPBE. In rev-vdW-DF2, all of them were too strong. RPBE's error is mostly that of NH₃ and two alkanes, which it binds too weakly or not at all. In rev-vdW-DF2, 7 differences between them of over 0.2 eV (0.61 on average) were 25% off, and 100% had the right sign. So rev-vdW-DF2 missed our pass mark (0.2 eV and 25%, with differences under 50% off and 85% right in sign). Trends between faces are barely tested. No measured case had a halogen, a precursor or a large ligand, or was on Mo or a compound.", "A random 75 early fragments were searched again, about three times as hard and from another seed. In rev-vdW-DF2 that found a state over 0.1 eV lower (3% of a mean formation energy) in 6 of them, by at most 0.8 eV. The larger ones among them had had about 50 to 65 starts on PET-MAD, where later ones have 112."], "first_starts_that_became_something_else_on_PET-MAD": {"cyclo[CCCCCHCH]*": 2, "cyclo[CCCH(CC)CH]*": 1}, "formation_energy_eV": {"reaction": "6 CH4(g) → CCCHCHCC* + 11 H2(g)", "rev-vdW-DF2": 8.43, "r²SCAN+rVV10": 9.1, "optB88-vdW": 8.56, "RPBE": 10.16, "range": "1.73 eV, 19% of their mean size (0.67 eV without RPBE)", "signs": "agree"}, "in_rev-vdW-DF2": {"bonded": "C to 2 Al and 1 Ir (×4)", "bonds_to_the_slab_Å": {"C1–Ir(s)": [1.92], "C1–Al(s)": [2.22, 2.22], "C2–Ir(s)": [2.16], "C2–Al(s)": [2.4, 2.4], "C7–Ir(s)": [2.16], "C7–Al(s)": [2.39, 2.41], "C8–Ir(s)": [1.92], "C8–Al(s)": [2.22, 2.22]}, "own_bonds_Å": {"C1–C2": 1.37, "C2–C3": 1.45, "C3–H4": 1.09, "C3–C5": 1.37, "C5–H6": 1.09, "C5–C7": 1.45, "C7–C8": 1.37}, "bader_charge_e": -2.12, "bader_charges_e": {"C1": -0.74, "C2": -0.39, "C3": 0.02, "H4": 0.05, "C5": 0.02, "H6": 0.05, "C7": -0.39, "C8": -0.75}, "work_function_eV": {"clean": 5.22, "with_it": 4.5}, "d_band_centre_of_the_bonded_atoms_when_clean_eV": -1.69, "largest_move_of_a_slab_atom_Å": 0.23, "wavenumbers_cm-1": "92 238 270 331 334 352 393 411 428 531 537 624 765 766 907 925 1013 1144 1318 1379 1437 1496 3067 3084", "poses_and_their_eV_above_it_on_the_structures_mesh": [["C to 2 Al and 1 Ir (×4)", 0.0], ["C to 1 Al and 2 Ir (×2); C to 1 Ir; C to 1 Al and 1 Ir", 0.12], ["C to 1 Al and 2 Ir (×2); C to 1 Al and 1 Ir (×2)", 0.27], ["C to 1 Al and 2 Ir; C to 1 Al and 1 Ir (×2); C to 1 Al", 0.27]], "structure_Å": "C1 0.00 0.00 1.16; C2 1.09 -0.77 1.47; C3 1.67 -1.20 2.72; H4 1.21 -0.88 3.66; C5 2.79 -1.99 2.72; H6 3.24 -2.32 3.66; C7 3.38 -2.40 1.47; C8 4.47 -3.16 1.16; Al(s) 1.54 1.01 -0.08; Al(s) -0.44 -1.78 -0.09; Ir(s) -1.16 0.82 -0.13; Ir(s) 2.24 -1.58 -0.17; Al(s) 2.94 -4.17 -0.08; Al(s) 4.91 -1.38 -0.08; Ir(s) 5.63 -3.98 -0.13"}, "run_times": ["a search for a fragment's poses with the learned potential PET-MAD (72 atoms): 946 s on 16 vCPUs (Intel Xeon).", "relaxations with a learned potential, and not DFT (72 atoms): 9 s on one shared H100.", "rev-vdW-DF2 relaxation of a slab, 6 runs (64 to 72 atoms): 18 to 221 s each on 16 vCPUs (AMD EPYC, Intel Xeon).", "rev-vdW-DF2 single point on a slab, with a search for lower electronic states, 3 runs (64 to 72 atoms): 13 to 291 s each on 16 vCPUs (AMD EPYC, Intel Xeon).", "r²SCAN+rVV10 single point on a slab, with a search for lower electronic states, 2 runs (64 to 72 atoms): 79 to 94 s each on 16 vCPUs (AMD EPYC).", "optB88-vdW single point on a slab, with a search for lower electronic states, 2 runs (64 to 72 atoms): 30 to 36 s each on 16 vCPUs (AMD EPYC).", "RPBE single point on a slab, with a search for lower electronic states, 2 runs (64 to 72 atoms): 19 to 28 s each on 16 vCPUs (AMD EPYC).", "rev-vdW-DF2 force constants of an adsorbate by finite differences in the DFT code, 2 runs (72 atoms): 259 to 300 s each on 16 vCPUs (AMD EPYC)."]}